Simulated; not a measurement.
{"formula": "MgMnSiO5", "space_group": "P-1", "property": "lattice thermal conductivity", "of": {"temperature_K": 300}, "method": {"name": "the phonons' Boltzmann equation with three-phonon, four-phonon and isotope scattering but none by spins, and wave-like tunnelling between branches, on forces from r²SCAN+U", "program": "The DFT code, phono3py 4.13 and FourPhonon 1.3, with our own scripts for the force constants", "known_error": "In our test of r²SCAN near 300 K on 7 crystals with such strongly damped phonons, it was typically a factor of 1.4 from the measured value, and mostly too low. None of those was a metal or a magnet, or held hydrogen."}, "notes": ["The crystal is taken as perfectly ordered, and any mixing of its elements on one kind of site, as in a solid solution, would usually lower the conductivity, and greatly if their masses differ widely.", "The conductivity is a mean over directions, for the perfect lattice as it is at 0 K, whether or not that survives to this temperature.", "The force constants were fitted to the forces in 70 randomly displaced supercells, with Born charges found by perturbation theory with PBEsol+U, on the crystal as relaxed in that, with a U of 3.9 eV on Mn.", "The forces are those of the antiferromagnetic state that was calculated, at 0 K. Heat that the spins carry is left out, and so is their scattering of phonons. That scattering would lower the lattice's part, above all where the spins are disordered. In our test at 300 K, MnF₂, MnO and MnTe, and NiO and Fe₂O₃ with a U, came out at 0.7 to 1.4 times their measured conductivities, but Cr₂O₃ at 3.4 times.", "The strongest bonds set the cubic forces' share, which says little of a loosely held atom.", "The carriers' medians are weighted by the heat that each mode carries, and that of the free path needn't be the product of the other two. These medians follow whichever modes still carry the heat, so more scattering can raise them.", "Branches are counted from the lowest at each wavevector.", "The phonons' mesh has 441 wavevectors, and a listed mode's share of the heat is that of all its equivalent wavevectors together. The modes nearest Γ also stand for the longer waves that the mesh misses, so their shares, and those of the lowest frequencies, depend on the mesh. The four-phonon rates are sampled at random, so the lifetime and share of a mode that is scattered mostly that way can be far off.", "Tunnelling between branches is in the conductivity, and is left out of the shares of the heat and of the medians.", "An element's sites are numbered in the order in which the structure lists them.", "The heat capacity and the diffusivity too are the vibrations' alone.", "Wavevectors q are in the reciprocal axes of the conventional cell.", "The remaining notes are on the crystal's structure and ground state.", "In our tests on oxides, the gap in r²SCAN with a U missed measured ones by 0.5 eV on average, and was about as often too wide as too narrow.", "r²SCAN+U can choose the wrong magnetic order, or give one to a crystal that really has none."], "caution": "Some of these results are doubtful; see the notes after them.", "structure": {"cell": {"a": 5.048, "b": 5.312, "c": 6.763, "alpha": 105.61, "beta": 101.21, "gamma": 108.28}, "sites": [["Mg", "2i", 0.3508, 0.7117, 0.2702], ["Mn", "1a", 0, 0, 0], ["Mn", "1b", 0, 0, 0.5], ["Si", "2i", 0.3086, 0.6789, 0.757], ["O", "2i", 0.025, 0.6493, 0.8448], ["O", "2i", 0.1036, 0.9348, 0.2507], ["O", "2i", 0.2979, 0.3715, 0.6154], ["O", "2i", 0.3019, 0.8677, 0.5982], ["O", "2i", 0.4007, 0.2081, 0.0375]], "relaxed_in": "r²SCAN+U (U = 1.7 eV on Mn)", "starting_structure": "a calculated one from the Alexandria database"}, "values": {"conductivity_W_per_m_K": 3.3, "conductivity_by_axis_W_per_m_K": {"a": 3.6, "b": 3.2, "c": 2.9}, "principal_conductivities_W_per_m_K": [2.4, 3.7, 3.9], "isotopically_pure_conductivity_W_per_m_K": 3.3, "conductivity_in_100_nm_grains_W_per_m_K": 3.1, "conductivity_by_axis_within_one_100_nm_grain_W_per_m_K": {"a": 3.5, "b": 3.0, "c": 2.7}, "frequency_below_which_heat_is_carried_in_100_nm_grains_cm-1": {"50%": 235, "90%": 564}, "percent_of_heat_by_the_lowest_three_branches_in_100_nm_grains": 26, "lattice_thermal_diffusivity_mm2_per_s": 1.2, "isochoric_heat_capacity_MJ_per_m3_K": 2.8, "heat_carriers": {"median_free_path_nm": 2.5, "median_speed_km_per_s": 2.8, "median_lifetime_ps": 0.94, "percent_of_heat_capacity_that_carries_half_the_heat": 6.5}, "frequency_below_which_heat_is_carried_cm-1": {"50%": 215, "90%": 551}, "percent_of_heat_by_frequency_cm-1": {"0 to 100": 25, "100 to 200": 22, "200 to 300": 17, "300 to 400": 15, "400 to 500": 8, "500 to 600": 4, "600 to 700": 5, "over 700": 3}, "percent_of_heat_by_branch": {"1": 9, "2": 16, "3": 5, "4": 5, "5": 6, "6": 5, "7 to 48": 54}, "modes_that_carry_the_most_heat": [{"branch": 2, "at": "q = (0, 0, 1/7)", "equivalent_wavevectors": 2, "frequency_cm-1": 40, "speed_km_per_s": 5.5, "lifetime_ps": 15, "percent_of_heat": 3.5}, {"branch": 1, "at": "q = (0, 0, 1/7)", "equivalent_wavevectors": 2, "frequency_cm-1": 35, "speed_km_per_s": 4.8, "lifetime_ps": 11, "percent_of_heat": 1.9}, {"branch": 2, "at": "q = (1/9, 0, −1/7)", "equivalent_wavevectors": 2, "frequency_cm-1": 52, "speed_km_per_s": 6.4, "lifetime_ps": 4.2, "percent_of_heat": 1.4}, {"branch": 1, "at": "q = (0, 1/7, 0)", "equivalent_wavevectors": 2, "frequency_cm-1": 39, "speed_km_per_s": 4.0, "lifetime_ps": 7.9, "percent_of_heat": 1.2}, {"branch": 2, "at": "q = (1/9, 0, 0)", "equivalent_wavevectors": 2, "frequency_cm-1": 42, "speed_km_per_s": 5.0, "lifetime_ps": 5.7, "percent_of_heat": 1.2}, {"branch": 1, "at": "q = (1/9, −1/7, 0)", "equivalent_wavevectors": 2, "frequency_cm-1": 42, "speed_km_per_s": 4.4, "lifetime_ps": 5.7, "percent_of_heat": 1.1}, {"branch": 2, "at": "q = (0, 1/7, 0)", "equivalent_wavevectors": 2, "frequency_cm-1": 50, "speed_km_per_s": 4.4, "lifetime_ps": 5.0, "percent_of_heat": 0.9}, {"branch": 2, "at": "q = (1/9, 0, −2/7)", "equivalent_wavevectors": 2, "frequency_cm-1": 70, "speed_km_per_s": 5.0, "lifetime_ps": 5.7, "percent_of_heat": 0.9}], "heat_capacity_weighted_anharmonic_linewidth_percent_of_frequency": 5.8, "that_linewidth_without_four_phonon_scattering_percent": 3.4, "cubic_forces_at_classical_thermal_displacements_percent_of_harmonic": 13, "four_phonon_percent_of_heat_carrying_phonons_scattering": 17, "tunnelling_percent_of_conductivity": 25}, "ground_state": {"method": "r²SCAN+U", "program": "dft", "energy_above_hull_meV_per_atom": 62, "magnetic_order": "antiferromagnetic"}, "notes_on_the_results": {"notes": ["The direction of the lowest principal value lies 40° from c.", "The conductivity would be 34% higher without four-phonon scattering, and unchanged in the relaxation-time approximation.", "Our own correction for the longest sound waves, which phono3py's mesh samples poorly, gives 5% of the conductivity.", "The grains' walls are taken to scatter every phonon. The conductivity in grains includes 0.83 W/(m K) of tunnelling, which was calculated again with the walls' scattering added to the modes' widths. The values by axis within one grain include tunnelling.", "Tunnelling isn't calculated again for the mean values without four-phonon scattering and with one isotope of each element, but is held at 0.83 W/(m K).", "By the fitted force constants, the lowest optical mode at Γ is 78 cm⁻¹, moving the atoms mostly along c, with 76% of its kinetic energy on Mg and 15% on O (12% on O5); and the lowest mode of the waves that double the cell, at q = (0, 1/2, 1/2), is 78 cm⁻¹, with 83% of its kinetic energy on Mg and 11% on O. A mode can be low because its atoms are heavy, so these shares needn't show which atom is held most loosely.", "At 300 K its phonons are strongly damped. Heat then also shifts their frequencies, which is left out, and can change the value by a third or more.", "The widths and the four-phonon share may be too high, and the conductivity too low, since the crystal has stiff bonds, with phonons up to 1011 cm⁻¹, and where such bonds swing, as in a molecular ion, this method can overstate four-phonon scattering.", "A separate calculation of its harmonic spectrum, by frozen waves, found no imaginary mode at its own wavevectors."]}, "run_times": {"this_property": ["Drawing of randomly displaced supercells: 5 s on 4 vCPUs (Intel Xeon).", "r²SCAN+U single point, 74 runs (spin-polarised): from 13 s (128 atoms, 2 k-points) to 88 s (160 atoms, 6 k-points) on 16 vCPUs, summing to 42 min.", "PBEsol+U single point, 2 runs (32 atoms, spin-polarised): 7 s (40 k-points) and 21 s (120 k-points) on 16 vCPUs (AMD EPYC).", "PBEsol+U relaxation (32 atoms, 40 k-points, spin-polarised, 6 steps): 22 s on 16 vCPUs (AMD EPYC).", "PBEsol+U single point with band energies, 3 runs (32 atoms, 120 k-points, spin-polarised): from 27 s (bands at 71 k-points) to 47 s (bands at 125 k-points) on 16 vCPUs, summing to 1.7 min.", "PBEsol+U DFPT permittivity and Born charges with their ground state (32 atoms, 48 k-points, further k-points of its own for the field's response, spin-polarised): 3.3 min on 16 vCPUs (Intel Xeon).", "phono3py and FourPhonon, phonon Boltzmann transport with three-phonon scattering and randomly sampled four-phonon processes, after a fit of force constants to given forces (16 atoms, 441 three-phonon q-points): 11 min on 16 vCPUs (AMD EPYC).", "Together these used 16 vCPU-hours."]}}